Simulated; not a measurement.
{"formula": "La2AlCrO6", "space_group": "C2/m", "property": "lattice thermal conductivity", "of": {"temperature_K": 300}, "method": {"name": "the phonons' Boltzmann equation with three-phonon, four-phonon and isotope scattering but none by spins, and wave-like tunnelling between branches, on forces from r²SCAN+U", "program": "The DFT code, phono3py 4.13 and FourPhonon 1.3, with our own scripts for the force constants", "known_error": "In our test of r²SCAN near 300 K on 44 crystals that are bonded in three dimensions, it lay typically 13% above single crystals' measured values and 50% above polycrystals', and one in ten was off by a factor of 2. None of those was a metal or a magnet, or held hydrogen."}, "notes": ["The crystal is taken as perfectly ordered, and any mixing of its elements on one kind of site, as in a solid solution, would usually lower the conductivity, and greatly if their masses differ widely.", "The conductivity is a mean over directions, for the perfect lattice as it is at 0 K, whether or not that survives to this temperature.", "The force constants were fitted to the forces in 36 randomly displaced supercells, with Born charges found by perturbation theory with PBEsol+U, on the crystal as relaxed in that, with a U of 2.8 eV on Cr.", "The strongest bonds set the cubic forces' share, which says little of a loosely held atom.", "The carriers' medians are weighted by the heat that each mode carries, and that of the free path needn't be the product of the other two. These medians follow whichever modes still carry the heat, so more scattering can raise them.", "Branches are counted from the lowest at each wavevector.", "The phonons' mesh has 810 wavevectors, and a listed mode's share of the heat is that of all its equivalent wavevectors together. The modes nearest Γ also stand for the longer waves that the mesh misses, so their shares, and those of the lowest frequencies, depend on the mesh.", "Tunnelling between branches is in the conductivity, and is left out of the shares of the heat and of the medians.", "An element's sites are numbered in the order in which the structure lists them.", "The heat capacity and the diffusivity too are the vibrations' alone.", "Wavevectors q are in the reciprocal axes of the conventional cell.", "The remaining notes are on the crystal's structure and ground state.", "In our tests on oxides, the gap in r²SCAN with a U missed measured ones by 0.5 eV on average, and was about as often too wide as too narrow.", "r²SCAN+U can choose the wrong magnetic order, or give one to a crystal that really has none."], "caution": "The crystal's structure or ground state is in some doubt; see the notes after the results.", "values": {"conductivity_W_per_m_K": 5.4, "conductivity_by_axis_W_per_m_K": {"a": 4.8, "b": 5.8, "c": 6.2}, "principal_conductivities_W_per_m_K": [4.2, 5.8, 6.2], "isotopically_pure_conductivity_W_per_m_K": 5.4, "conductivity_in_100_nm_grains_W_per_m_K": 4.3, "conductivity_by_axis_within_one_100_nm_grain_W_per_m_K": {"a": 3.8, "b": 4.9, "c": 4.6}, "frequency_below_which_heat_is_carried_in_100_nm_grains_cm-1": {"50%": 108, "90%": 401}, "percent_of_heat_by_the_lowest_three_branches_in_100_nm_grains": 51, "lattice_thermal_diffusivity_mm2_per_s": 1.9, "isochoric_heat_capacity_MJ_per_m3_K": 2.81, "heat_carriers": {"median_free_path_nm": 12, "median_speed_km_per_s": 3.2, "median_lifetime_ps": 4.1, "percent_of_heat_capacity_that_carries_half_the_heat": 1.7}, "frequency_below_which_heat_is_carried_cm-1": {"50%": 82, "90%": 372}, "percent_of_heat_by_frequency_cm-1": {"0 to 50": 22, "50 to 100": 37, "100 to 150": 8, "150 to 200": 6, "200 to 250": 7, "250 to 300": 6, "300 to 350": 3, "350 to 400": 4, "400 to 450": 3, "over 450": 5}, "percent_of_heat_by_branch": {"1": 17, "2": 28, "3": 17, "4": 2, "5": 1, "6": 2, "7 to 30": 34}, "modes_that_carry_the_most_heat": [{"branch": 3, "at": "q = (0, 0, 1/9)", "equivalent_wavevectors": 2, "frequency_cm-1": 59, "speed_km_per_s": 6.6, "lifetime_ps": 24, "percent_of_heat": 4.0}, {"branch": 2, "at": "q = (1/5, 0, −1/9)", "equivalent_wavevectors": 2, "frequency_cm-1": 33, "speed_km_per_s": 4.0, "lifetime_ps": 54, "percent_of_heat": 3.2}, {"branch": 3, "at": "q = (0, 1/9, 0)", "equivalent_wavevectors": 2, "frequency_cm-1": 50, "speed_km_per_s": 7.0, "lifetime_ps": 18, "percent_of_heat": 2.9}, {"branch": 2, "at": "q = (0, 0, 1/9)", "equivalent_wavevectors": 2, "frequency_cm-1": 32, "speed_km_per_s": 3.7, "lifetime_ps": 49, "percent_of_heat": 2.6}, {"branch": 3, "at": "q = (1/5, 0, −1/9)", "equivalent_wavevectors": 2, "frequency_cm-1": 57, "speed_km_per_s": 6.8, "lifetime_ps": 15, "percent_of_heat": 2.5}, {"branch": 2, "at": "q = (1/5, 1/9, −1/9)", "equivalent_wavevectors": 4, "frequency_cm-1": 44, "speed_km_per_s": 3.9, "lifetime_ps": 23, "percent_of_heat": 2.1}, {"branch": 2, "at": "q = (1/5, 0, 0)", "equivalent_wavevectors": 2, "frequency_cm-1": 36, "speed_km_per_s": 4.0, "lifetime_ps": 32, "percent_of_heat": 1.9}, {"branch": 2, "at": "q = (0, 1/9, 1/9)", "equivalent_wavevectors": 4, "frequency_cm-1": 44, "speed_km_per_s": 3.8, "lifetime_ps": 22, "percent_of_heat": 1.9}], "heat_capacity_weighted_anharmonic_linewidth_percent_of_frequency": 2.7, "cubic_forces_at_classical_thermal_displacements_percent_of_harmonic": 13, "four_phonon_percent_of_heat_carrying_phonons_scattering": 11, "tunnelling_percent_of_conductivity": 10}, "structure": {"cell": {"a": 9.405, "b": 5.421, "c": 5.466, "beta": 125.47}, "sites": [["La", "4i", 0.2501, 0, 0.7532], ["Al", "2a", 0, 0, 0], ["Cr", "2d", 0, 0.5, 0.5], ["O", "4i", 0.2449, 0, 0.304], ["O", "8j", 0.0312, 0.2455, 0.7866]], "relaxed_in": "r²SCAN+U (U = 1 eV on Cr)", "starting_structure": "a calculated one from the Alexandria database"}, "ground_state": {"method": "r²SCAN+U", "program": "dft", "energy_above_hull_meV_per_atom": 5, "magnetic_order": "antiferromagnetic"}, "notes_on_the_results": {"notes": ["The direction of the lowest principal value lies 2° from the normal to b and c.", "The forces are those of the antiferromagnetic state that was calculated, at 0 K. Its spins then have less symmetry than the crystal, so the fit averages the force constants over their domains, and misses the harmonic forces by 0.7%. Heat that the spins carry is left out, and so is their scattering of phonons. That scattering would lower the lattice's part, above all where the spins are disordered. In our test at 300 K, MnF₂, MnO and MnTe, and NiO and Fe₂O₃ with a U, came out at 0.7 to 1.4 times their measured conductivities, but Cr₂O₃ at 3.4 times.", "The conductivity would be 15% higher without four-phonon scattering, and 6% lower in the relaxation-time approximation.", "Our own correction for the longest sound waves, which phono3py's mesh samples poorly, gives 11% of the conductivity.", "The grains' walls are taken to scatter every phonon. The conductivity in grains includes 0.53 W/(m K) of tunnelling, which was calculated again with the walls' scattering added to the modes' widths. The values by axis within one grain include tunnelling.", "Tunnelling isn't calculated again for the mean values without four-phonon scattering and with one isotope of each element, but is held at 0.52 W/(m K).", "By the fitted force constants, the lowest optical mode at Γ is 54 cm⁻¹, with 100% of its kinetic energy on O (100% on O2); and the lowest mode of the waves that double the cell, at the zone-boundary point q = (1, 0, 0), is 32 cm⁻¹, with 58% of its kinetic energy on La and 42% on O (41% on O2). Under 40 cm⁻¹ the fit can be off by tens of cm⁻¹, and can hide a weak instability. A mode can be low because its atoms are heavy, so these shares needn't show which atom is held most loosely.", "A separate calculation of its harmonic spectrum, by frozen waves, found no imaginary mode at its own wavevectors.", "The remaining notes are on the crystal's structure and ground state.", "The crystal's relaxation began in space group P2_1/c with 20 atoms in the primitive cell, and ended within 0.03 Å of the higher symmetry of space group C2/m.", "In its magnetic order, a distortion shifts atoms by up to 0.01 Å, which is averaged out in the structure that is given."]}, "run_times": {"this_property": ["Drawing of randomly displaced supercells: 3 s on 4 vCPUs (AMD EPYC).", "r²SCAN+U single point, 40 runs (spin-polarised): from 33 s (120 atoms, 4 k-points) to 1.9 min (200 atoms, 4 k-points) on 16 vCPUs, summing to 42 min.", "PBEsol+U single point, 2 runs (spin-polarised): 9 s (40 atoms, 3×3×3 k-mesh) and 30 s (20 atoms, 192 k-points) on 16 vCPUs.", "PBEsol+U relaxation, 2 runs (40 atoms, spin-polarised): 32 s (96 k-points, 2 steps) and 34 s (3×3×3 k-mesh, 7 steps) on 16 vCPUs.", "PBEsol+U single point with band energies, 2 runs (20 atoms, 192 k-points, spin-polarised): 19 s (bands at 40 k-points) and 26 s (bands at 154 k-points) on 16 vCPUs (AMD EPYC).", "PBEsol+U DFPT permittivity and Born charges with their ground state (20 atoms, 36 k-points, further k-points of its own for the field's response, spin-polarised): 25 s on 16 vCPUs (AMD EPYC).", "phono3py and FourPhonon, phonon Boltzmann transport with three-phonon scattering and randomly sampled four-phonon processes, after a fit of force constants to given forces (10 atoms, 810 three-phonon q-points): 4.0 min on 16 vCPUs (Intel Xeon).", "Together these used 13 vCPU-hours."]}}